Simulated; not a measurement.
{"formula": "Mg2CrB6", "space_group": "Pbam", "property": "Bader charges", "method": {"name": "r²SCAN, with Bader's analysis of the density", "program": "our DFT code", "known_error": "In our tests on over 100 crystals, our DFT code's and VASP's mean charges of an element differed by 0.01 e in the median, and by about 0.3 e at most, in perchlorates, where our DFT code's match a calculation with all the electrons."}, "notes": ["Sites are numbered by element in the order of the structure's list, and are given only where an element's atoms differ by 0.05 e or more.", "A Bader charge is not an oxidation state: in a salt it's usually smaller, and in an alloy it also counts how the atoms share the space.", "Our own script averages the atoms' charges, and gives any maximum of the density on a bond between two like atoms of a non-metal or metalloid to those atoms.", "Electrons between the atoms, as in an electride, count as an atom's unless the density has a maximum there.", "The remaining notes are on the crystal's structure and ground state.", "r²SCAN can give a metal moments that are too large, or that the real one lacks, and can choose the wrong order."], "structure": {"cell": {"a": 8.873, "b": 11.083, "c": 3.368}, "sites": [["Mg", "4g", 0.0552, 0.1277, 0], ["Mg", "4g", 0.1757, 0.4137, 0], ["Cr", "4g", 0.1425, 0.6807, 0], ["B", "4h", 0.0193, 0.2889, 0.5], ["B", "4h", 0.0544, 0.5651, 0.5], ["B", "4h", 0.0945, 0.9741, 0.5], ["B", "4h", 0.1297, 0.8186, 0.5], ["B", "4h", 0.204, 0.2385, 0.5], ["B", "4h", 0.2447, 0.0794, 0.5]], "relaxed_in": "r²SCAN", "starting_structure": "a calculated one from the Open Quantum Materials Database"}, "values": {"mean_charges_e": {"Mg": 1.69, "Cr": 0.96, "B": -0.73}, "charges_of_unlike_sites_e": {"B1": -0.75, "B2": -0.64, "B3": -0.68, "B4": -0.73, "B5": -0.74, "B6": -0.81}, "mean_basin_volumes_Å3": {"Mg": 4.9, "Cr": 9.7, "B": 10.5}}, "ground_state": {"method": "r²SCAN", "program": "our DFT code", "energy_above_hull_meV_per_atom": 0, "magnetic_order": "antiferromagnetic"}, "run_times": {"this_property": ["Our DFT code, r²SCAN single point with Bader charges (72 atoms, 144 k-points, spin-polarised): 2.4 min on 16 vCPUs (Intel Xeon)."]}}